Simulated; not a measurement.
{"formula": "Ba3Zn8In3", "space_group": "Immm", "property": "Bader charges", "method": {"name": "r²SCAN, with Bader's analysis of the density", "program": "our DFT code", "known_error": "In our tests on over 100 crystals, our DFT code's and VASP's mean charges of an element differed by 0.01 e in the median, and by about 0.3 e at most, in perchlorates, where our DFT code's match a calculation with all the electrons."}, "notes": ["Sites are numbered by element in the order of the structure's list, and are given only where an element's atoms differ by 0.05 e or more.", "A Bader charge is not an oxidation state: in a salt it's usually smaller, and in an alloy it also counts how the atoms share the space.", "Our own script averages the atoms' charges, and gives any maximum of the density on a bond between two like atoms of a non-metal or metalloid to those atoms.", "Electrons between the atoms, as in an electride, count as an atom's unless the density has a maximum there."], "values": {"mean_charges_e": {"Ba": 1.16, "Zn": -0.34, "In": -0.27}, "charges_of_unlike_sites_e": {"Ba1": 1.21, "Ba2": 1.14, "Zn1": -0.3, "Zn2": -0.37, "In1": -0.39, "In2": -0.21}, "mean_basin_volumes_Å3": {"Ba": 26.5, "Zn": 21.5, "In": 27.9}}, "structure": {"cell": {"a": 4.77, "b": 9.715, "c": 14.476}, "sites": [["Ba", "2a", 0, 0, 0], ["Ba", "4i", 0, 0, 0.3019], ["Zn", "8l", 0, 0.2672, 0.1525], ["Zn", "8l", 0, 0.3628, 0.3346], ["In", "2d", 0.5, 0, 0.5], ["In", "4h", 0, 0.2119, 0.5]], "relaxed_in": "r²SCAN", "starting_structure": "a calculated one from the Alexandria database"}, "ground_state": {"method": "r²SCAN", "program": "our DFT code", "energy_above_hull_meV_per_atom": 139, "magnetic_order": "none"}, "run_times": {"this_property": ["Our DFT code, r²SCAN single point with Bader charges (14 atoms, 288 k-points): 29 s on 16 vCPUs (Intel Xeon)."]}}